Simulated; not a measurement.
{"formula": "Y4CoGa12", "space_group": "Im-3m", "property": "optical response and colour of a metal", "method": {"name": "r²SCAN", "program": "dft", "known_error": "In our tests on 21 metals, its reflectance near 633 nm missed the measured one by 4 percentage points in the median, but by 19 to 28 in copper, TiN and AuAl₂, and in an earlier test by 38 in VN."}, "notes": ["The spectrum is that of independent particles, without local fields or spin–orbit coupling. The free electrons' damping isn't calculated, but taken as 0.1 eV. The transitions between bands are smeared by 0.1 eV, and their lifetimes, which would smooth peaks and dips, are left out.", "A reflectance is a flat surface's at normal incidence, and the colour is that of its mirror reflection in daylight. They and ε are means over polarisations. The film is free-standing and has that mean ε, and the sunlight is AM1.5G. The sphere is far smaller than the wavelength, and a value for a range is a mean over photon energy. The dip is the lowest clear local minimum from 390 to 750 nm, and its place is only rough.", "The lowest plasmon is taken as the first energy at which ε₁ rises through zero with an ε₂ under 2, or under 5 if that zero is sharp. The strongest peak of energy loss can lie far higher. Over 8 eV ε₁ often grazes zero, so the plasmon can be many eV wide, and another zero could have counted. Its energy hasn't been tested against measurement.", "The remaining notes are on the crystal's structure and ground state.", "r²SCAN puts the magnetic metals Cr, Fe and Co too low in energy beside many of their compounds, so one that has been made can seem unstable, most of all where that element is among its competing phases."], "values": {"unscreened_plasma_energy_of_free_electrons_eV": 3.8, "lowest_plasmon_eV": 14.38, "interband_onset_eV": null, "reflectance_percent": {"450 nm": 63, "550 nm": 60, "633 nm": 60, "650 nm": 60}, "permittivity_at_633_nm": {"ε1": -1.1, "ε2": 29}, "dip_in_reflectance": {"wavelength_nm": 690, "reflectance_percent": 59}, "interband_ε2": {"0.5 eV": 107, "0.75 eV": 59, "1 eV": 50, "1.25 eV": 51, "1.5 eV": 33, "2 eV": 29, "3 eV": 20, "5 eV": 7.4}, "plasmonic_quality_−ε1/ε2_at_633_nm": 0.04, "colour_CIELAB": {"L*": 82, "a*": 1, "b*": -2, "C*": 3}, "sunlight_absorbed_by_an_opaque_piece_percent": 35, "daylight_through_a_10_nm_film_percent": 15, "absorption_of_a_small_sphere_in_water_um2_per_um3": {"400 to 700 nm": 10, "700 to 1350 nm": 3.8}, "mean_interband_ε2_from_800_to_2500_nm": 56}, "structure": {"cell": {"a": 8.515}, "sites": [["Y", "8c", 0.25, 0.25, 0.25], ["Co", "2a", 0, 0, 0], ["Ga", "12d", 0.25, 0, 0.5], ["Ga", "12e", 0.2837, 0, 0]], "relaxed_in": "r²SCAN", "starting_structure": "a calculated one from the Alexandria database"}, "ground_state": {"method": "r²SCAN", "program": "dft", "energy_above_hull_meV_per_atom": 29, "magnetic_order": "none"}, "notes_on_the_results": {"notes": ["The mean ε₁ first rises through zero at 0.92 eV, but with an ε₂ of 47 that is too damped to count as a plasmon. The lowest zero that is sharp, or has little loss, is the plasmon at 14.38 eV.", "The mean ε₂ of the transitions between bands is already over 1 at 0.3 eV, the lowest energy that is looked at, so no onset is given. A clear window, in which it stays under 1 just above the plasmon, is looked for only where the plasmon lies under 5 eV.", "The absorption of a small sphere of it in water has no strong, clear peak between 0.5 and 5 eV, but rises to 69 μm² per μm³ by 5 eV. The sphere's plasmon needs ε₁ near −3.5 and a small ε₂."]}, "run_times": {"this_property": ["r²SCAN single point with independent-particle optics (17 atoms, 6×6×6 k-mesh, 224 bands, k·p interpolation between the k-points): 2.5 min on 4 vCPUs (AMD EPYC)."]}}